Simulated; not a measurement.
{"formula": "Sc3Nb2WC6", "space_group": "C2/m", "property": "optical response and colour of a metal", "method": {"name": "r²SCAN", "program": "dft", "known_error": "In our tests on 21 metals, its reflectance near 633 nm missed the measured one by 4 percentage points in the median, but by 19 to 28 in copper, TiN and AuAl₂, and in an earlier test by 38 in VN."}, "notes": ["The spectrum is that of independent particles, without local fields or spin–orbit coupling. The free electrons' damping isn't calculated, but taken as 0.1 eV. The transitions between bands are smeared by 0.1 eV, and their lifetimes, which would smooth peaks and dips, are left out.", "A reflectance is a flat surface's at normal incidence, and the colour is that of its mirror reflection in daylight. They and ε are means over polarisations. The film is free-standing and has that mean ε, and the sunlight is AM1.5G. The sphere is far smaller than the wavelength, and a value for a range is a mean over photon energy.", "The lowest plasmon is taken as the first energy at which ε₁ rises through zero with an ε₂ under 2, or under 5 if that zero is sharp. The strongest peak of energy loss can lie far higher. Over 8 eV ε₁ often grazes zero, so the plasmon can be many eV wide, and another zero could have counted. Its energy hasn't been tested against measurement."], "values": {"unscreened_plasma_energy_of_free_electrons_eV": 4.34, "least_unscreened_plasma_energy_over_polarisations_eV": 4.25, "polarisation_of_plasmon_and_onset": "none, as they are those of the mean ε", "lowest_plasmon_eV": 21.86, "interband_onset_eV": null, "reflectance_percent": {"450 nm": 41, "550 nm": 45, "633 nm": 48, "650 nm": 48}, "permittivity_at_633_nm": {"ε1": 4.3, "ε2": 18}, "interband_ε2": {"0.5 eV": 15, "0.75 eV": 13, "1 eV": 11, "1.25 eV": 14, "1.5 eV": 19, "2 eV": 17, "3 eV": 10, "5 eV": 11}, "colour_CIELAB": {"L*": 73, "a*": 1, "b*": 5, "C*": 5}, "sunlight_absorbed_by_an_opaque_piece_percent": 52, "daylight_through_a_10_nm_film_percent": 29, "width_of_hyperbolic_range_eV": 0.0, "absorption_of_a_small_sphere_in_water_um2_per_um3": {"400 to 700 nm": 15, "700 to 1350 nm": 6.4}, "mean_interband_ε2_from_800_to_2500_nm": 14}, "structure": {"cell": {"a": 5.497, "b": 9.522, "c": 5.592, "beta": 109.12}, "sites": [["Sc", "2a", 0, 0, 0], ["Sc", "4g", 0, 0.3328, 0], ["Nb", "4h", 0, 0.1664, 0.5], ["W", "2d", 0, 0.5, 0.5], ["C", "4i", 0.2498, 0, 0.7336], ["C", "8j", 0.2419, 0.336, 0.7335]], "relaxed_in": "r²SCAN", "starting_structure": "a calculated one from the Alexandria database"}, "ground_state": {"method": "r²SCAN", "program": "dft", "energy_above_hull_meV_per_atom": 0, "magnetic_order": "none"}, "notes_on_the_results": {"notes": ["The free electrons' plasma energy is 4.34 eV (4.4 at 14° from a, 4.3 along b and 4.3 at 33° from c). The mean ε₁ first rises through zero at 0.97 eV, but with an ε₂ of 13 that is too damped to count as a plasmon. The lowest zero that is sharp, or has little loss, is the plasmon at 21.86 eV.", "Up to 8 eV, the mean ε₂ of the transitions between bands has local peaks of 20 at 1.7 eV and 14 at 4.4 eV. It is already over 1 at 0.3 eV, the lowest energy that is looked at, so no onset is given. A clear window, in which it stays under 1 just above the plasmon, is looked for only where the plasmon lies under 5 eV.", "At 633 nm, depending on the polarisation, the reflectance runs from 41 to 51%, a contrast of 9 points by the unrounded values.", "The absorption of a small sphere of it in water has no strong, clear peak between 0.5 and 5 eV, but rises to 42 μm² per μm³ by 5 eV. The sphere's plasmon needs ε₁ near −3.5 and a small ε₂.", "From 5.99 eV to 6.24 eV, ε₁ is negative for one polarisation and positive for another, and that is the widest of several such stretches. But to count as hyperbolic it has to be larger in size than ε₂ in both, and no such range is 0.05 eV wide. Within that stretch it comes nearest at 6.16 eV, where ε is −0.81 + 9.9i nearly perpendicular to the ab plane and 1.0 + 11i along b."]}, "run_times": {"this_property": ["r²SCAN single point with independent-particle optics (12 atoms, 8×8×8 k-mesh, 127 bands, k·p interpolation between the k-points): 53 s on 16 vCPUs (AMD EPYC)."]}}